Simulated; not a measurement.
{"formula": "La2ZnSe", "space_group": "Cmcm", "property": "magnetic ground state among collinear orders", "method": {"name": "r²SCAN+rVV10", "program": "dft", "known_error": "On metals with no moment on V to Ni or in an f shell in our tests, it told rightly whether a magnet has a net moment or is an antiferromagnet in 4 of 7, gave moments to 7 of 18 that have no magnetic order, and made weak magnets' moments several times too large. Its competing phases and elements may have used any of our builds. Put on one zero, their energies agreed within 0.13 meV per atom in nine of ten, but about one magnetic run in fifty ended in another state."}, "notes": ["The moments are spins alone, and a site's is that within a sphere whose radius is about 0.4 of its atom's shortest bond.", "A label such as La1 counts that element's sites, in the structure's order.", "r²SCAN+rVV10 can give a metal moments that are too large, or that the real one lacks, and can choose the wrong order."], "caution": "Some of these results are doubtful; see the notes after them.", "values": {"magnetic_order": "antiferromagnetic", "kind_of_order_is_decided_in_this_method": true, "net_moment_μB_per_formula_unit": 0.0, "site_moments_μB": {"La1": [0.17, -0.17], "La2": [0.05, -0.05], "Zn": [0.03, -0.03]}, "list_of_orders": [{"order": "the ground state's order (spins opposed in none of the La1–La1 pairs at 3.97 Å and all at 9.40 Å)", "energy_meV_per_magnetic_atom": -1.0}, {"order": "parallel spins", "energy_meV_per_magnetic_atom": 0}, {"order": "spins opposed in 1/4 of the La1–La1 pairs at 3.97 Å and 3/4 at 9.40 Å (0.2 μB on only half of the La)", "energy_meV_per_magnetic_atom": 13.6}, {"order": "no moments", "energy_meV_per_magnetic_atom": 24}]}, "structure": {"cell": {"a": 4.184, "b": 24.428, "c": 4.422}, "sites": [["La", "4c", 0, 0.0682, 0.25], ["La", "4c", 0, 0.3159, 0.25], ["Zn", "4c", 0, 0.4651, 0.25], ["Se", "4c", 0, 0.1923, 0.25]], "relaxed_in": "r²SCAN+rVV10", "starting_structure": "a calculated one from the Alexandria database"}, "ground_state": {"method": "r²SCAN+rVV10", "program": "dft", "energy_above_hull_meV_per_atom": 47}, "notes_on_the_results": {"notes": ["By their coarse meshes of k-points, the list's energies can be several meV off.", "Spins are parallel out to 9.27 Å, and opposed in all of the La1–La1 pairs at 9.39 Å and in none at 9.46 Å. The spins form (010) layers 3.3 to 8.9 Å apart, two up and two down.", "This is the lowest state found from ten collinear starts. The list's distances and energies, per magnetic atom, are from rougher runs with fewer k-points, on the structure relaxed from parallel spins. With the two compared states relaxed and with the full k-points, this state lies 4.5 meV per magnetic atom below parallel spins. The atoms that count as magnetic here are half of the La."]}}